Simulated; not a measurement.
{"material": "K₀.₅Na₀.₅Ta₀.₅Sb₀.₅O₃/LaAlO₃ on LSAT(001)", "family": "junctions of perovskite oxides", "design": {"substrate": "LSAT", "face": "001", "first": "K0.5Na0.5Ta0.5Sb0.5O3", "second": "LaAlO3"}, "junction": "K₀.₅Na₀.₅Ta₀.₅Sb₀.₅O₃/LaAlO₃ on LSAT(001)", "structure": "perovskite", "substrate": "LSAT", "face": "(001)", "method": {"program": "dft", "version": "0.2.0 for most permittivities and relaxations of superlattices", "settings": "PAW at 520 eV. Each layer is relaxed in r²SCAN as a strained bulk crystal. Its band edges are those of a dielectric-dependent hybrid, which is PBE0 with its share of exact exchange set once to the inverse of the layer's electronic permittivity in r²SCAN. r²SCAN adds the shifts from a finer k-mesh and from spin–orbit coupling. The potentials at the atoms of an r²SCAN superlattice line up the two layers, whose middles are held while the interfaces relax, and the barriers are the mean of its two interfaces'."}, "check_against_measurements": {"summary": "The barrier for holes was compared with five measured junctions (Schafranek et al., 2011; Treske et al., 2015; Baniecki et al., 2017; Kim et al., 2019; Hoffmann et al., 2026), which are too few for a verdict. Two of the five are photoemission values that their authors think 0.3 and 0.4 eV too small, and two more junctions were left out since laboratories disagree. Its mean error was 0.58 eV in a value, more than the measured values' mean size of 0.34 eV, and 0.43 eV in a change between two junctions, which beats predicting no change (0.73 eV) only through one of the five. Two barriers calculated as 1.1 eV were measured as 0.16 and 0.30 eV, and one calculated as −0.54 eV as 0.15 eV. HSE06, which hadn't been chosen beforehand, did better on the same five, with 0.37 eV in a value and 0.16 eV in a change. The barrier for electrons did worse than predicting no change, with a mean error of 1.2 eV on six junctions, whose values were derived from valence offsets and gaps, or from tunnelling fits that their authors call underestimates (Kim et al., 2017 and 2019; Cho et al., 2021). Alloys and the gaps are unchecked.", "properties": {"barrier for holes": {"bar": "missed, with too few cases, an error in a change of 0.43 eV, against a bar of 0.35 and 0.73 for predicting no change, and an error in a value of 0.58 eV, against a bar of 0.17", "least_change_taken_as_resolved": "0.75 eV"}}, "failed": {"barrier for electrons": "an error in a change of 0.83 eV, against a bar of 0.13 and 0.27 for predicting no change"}}, "warnings": "An alloy is one small ordered cell, the interfaces are undoped, and the atoms don't vibrate. Whether a layer could be grown, or would relax its strain, separate or take another structure, is untested. Each bulk layer keeps a centre of inversion, so a ferroelectric is calculated unpolarised. The superlattice's free planes can polarise. In five junctions with a titanate, barring their moves in the plane changed the r²SCAN line-up by up to 0.05 eV. Relaxed in the DFT code's r²SCAN, eleven alloys' lattice constants lay from 0.1% below to 0.8% above the interpolated ones, so an alloy's strains can be out by that much. Two B cations in equal amounts are in rock-salt order, whose gap may be far from a random alloy's. The layers share an AO plane at one interface and a BO₂ plane at the other, and the barriers are the mean of the two. Those planes leave no charge even where the cations' valences differ, so any electron gas is left out.", "definitions": "The barrier for electrons is the second layer's conduction edge less the first's, and that for holes is the first's valence edge less the second's. Of the four methods, the last is the result, and the only one that the check against measurements speaks of. The substrate only sets the lattice in the plane. Strain is positive under tension, against a lattice that in an alloy is interpolated linearly between calculated ones.", "barriers_from_the_first_layer_into_the_second_eV": {"r²SCAN": {"electrons": 0.853, "holes": -0.521}, "HSE06": {"electrons": 0.683, "holes": -0.536}, "dielectric-dependent hybrid": {"electrons": 0.62, "holes": -0.665}, "that hybrid with spin–orbit coupling": {"electrons": 0.634, "holes": -0.67}}, "calculated_alignment": "staggered (type II)", "layers": [{"material": "K₀.₅Na₀.₅Ta₀.₅Sb₀.₅O₃", "is_an_ordered_model_of_an_alloy": true, "strains_along_the_cell_vectors_in_the_plane_percent": [-1.41, -1.41], "principal_strains_in_the_plane_percent": [-1.41, -1.41], "strain_along_the_growth_percent": 1.35, "mean_bonds_A": {"Ta–O": 1.967, "Sb–O": 1.962}, "mean_B_O_B_angles_degrees": {"in the plane": 164.8, "across the plane": 169.7}, "electronic_permittivity_r2scan": 4.04, "share_of_exact_exchange": 0.248, "orbitals_of_the_edges_r2scan": {"valence": {"O 2p": 0.999}, "conduction": {"O 2s": 0.178, "O 2p": 0.13, "Ta 6s": 0.009, "Ta 5d": 0.347, "Sb 5s": 0.334}}, "gap_eV": {"r²SCAN": 3.664, "HSE06": 4.749, "dielectric-dependent hybrid": 5.493, "that hybrid with spin–orbit coupling": 5.485}, "structure_before_relaxing_A": {"symbols": ["O", "O", "O", "O", "O", "O", "O", "O", "O", "O", "O", "O", "Ta", "Sb", "Sb", "Ta", "K", "Na", "K", "Na"], "cell": [[5.463, 0.0, 0.0], [0.0, 5.463, 0.0], [0.0, 0.0, 7.903947]], "positions": [[1.229175, 1.502325, -0.197577], [3.960675, 1.229175, 0.197577], [1.502325, 4.233825, -0.197577], [4.233825, 3.960675, 0.197577], [0.273179, 0.0, 1.975987], [2.458321, 2.7315, 1.975987], [1.229175, 1.502325, 4.149551], [3.960675, 1.229175, 3.754396], [1.502325, 4.233825, 4.149551], [4.233825, 3.960675, 3.754396], [-0.273179, 0.0, 5.92796], [3.004679, 2.7315, 5.92796], [0.0, 0.0, 0.0], [2.7315, 2.7315, 0.0], [0.0, 0.0, 3.951973], [2.7315, 2.7315, 3.951973], [2.7315, 0.0, 1.975987], [0.0, 2.7315, 1.975987], [2.7315, 0.0, 5.92796], [0.0, 2.7315, 5.92796]]}, "structure_after_relaxing_A": {"symbols": ["O", "O", "O", "O", "O", "O", "O", "O", "O", "O", "O", "O", "Ta", "Sb", "Sb", "Ta", "K", "Na", "K", "Na"], "cell": [[5.463, 0.0, 0.0], [0.0, 5.463, 0.0], [-0.000574, -0.000517, 7.94289]], "positions": [[1.190447, 1.548752, 7.762184], [3.950298, 1.22151, -0.002304], [1.512128, 4.240972, 7.945194], [4.271979, 3.91373, 0.180706], [0.090569, 0.153979, 1.985183], [2.57706, 2.640895, 1.986217], [1.18197, 1.540209, 4.152201], [3.952799, 1.218618, 3.968788], [1.509626, 4.243865, 3.974102], [4.280456, 3.922273, 3.79069], [5.371856, -0.154496, 5.957708], [2.885365, 2.821588, 5.956674], [0.0, -0.0, 0.0], [2.7315, 2.7315, 0.0], [-0.000287, -0.000259, 3.971445], [2.731213, 2.731241, 3.971445], [2.764076, -0.032835, 1.985792], [0.036981, 2.694435, 1.98579], [2.69835, 0.032317, 5.957098], [-0.037556, 2.768047, 5.9571]]}}, {"material": "LaAlO₃", "is_an_ordered_model_of_an_alloy": false, "strains_along_the_cell_vectors_in_the_plane_percent": [1.86, 1.86], "principal_strains_in_the_plane_percent": [1.86, 1.86], "strain_along_the_growth_percent": -1.51, "mean_bonds_A": {"Al–O": 1.919}, "mean_B_O_B_angles_degrees": {"in the plane": 170.5, "across the plane": 165.8}, "electronic_permittivity_r2scan": 4.39, "share_of_exact_exchange": 0.228, "orbitals_of_the_edges_r2scan": {"valence": {"O 2p": 0.943, "La 5p": 0.005, "La 5d": 0.046}, "conduction": {"O 2s": 0.054, "O 2p": 0.026, "La 5d": 0.884, "La 4f": 0.033}}, "gap_eV": {"r²SCAN": 3.996, "HSE06": 4.895, "dielectric-dependent hybrid": 5.447, "that hybrid with spin–orbit coupling": 5.449}, "structure_before_relaxing_A": {"symbols": ["O", "O", "O", "O", "O", "O", "O", "O", "O", "O", "O", "O", "Al", "Al", "Al", "Al", "La", "La", "La", "La"], "cell": [[5.463, 0.0, 0.0], [0.0, 5.463, 0.0], [0.0, 0.0, 7.500398]], "positions": [[1.229175, 1.502325, -0.187521], [3.960675, 1.229175, 0.187521], [1.502325, 4.233825, -0.187521], [4.233825, 3.960675, 0.187521], [0.273135, 0.0, 1.875099], [2.458365, 2.7315, 1.875099], [1.229175, 1.502325, 3.937719], [3.960675, 1.229175, 3.562678], [1.502325, 4.233825, 3.937719], [4.233825, 3.960675, 3.562678], [-0.273135, 0.0, 5.625298], [3.004635, 2.7315, 5.625298], [0.0, 0.0, 0.0], [2.7315, 2.7315, 0.0], [0.0, 0.0, 3.750199], [2.7315, 2.7315, 3.750199], [2.7315, 0.0, 1.875099], [0.0, 2.7315, 1.875099], [2.7315, 0.0, 5.625298], [0.0, 2.7315, 5.625298]]}, "structure_after_relaxing_A": {"symbols": ["O", "O", "O", "O", "O", "O", "O", "O", "O", "O", "O", "O", "Al", "Al", "Al", "Al", "La", "La", "La", "La"], "cell": [[5.463, 0.0, 0.0], [0.0, 5.463, 0.0], [0.0, 0.0, 7.469454]], "positions": [[1.365302, 1.366309, 7.308407], [4.096802, 1.365191, 0.161047], [1.366198, 4.097809, 7.308407], [4.097698, 4.096691, 0.161047], [0.232575, 0.000103, 1.867364], [2.498925, 2.731603, 1.867364], [1.365302, 1.366309, 3.895774], [4.096802, 1.365191, 3.57368], [1.366198, 4.097809, 3.895774], [4.097698, 4.096691, 3.57368], [5.230425, -0.000103, 5.602091], [2.964075, 2.731397, 5.602091], [0.0, 0.0, 0.0], [2.7315, 2.7315, 0.0], [0.0, 0.0, 3.734727], [2.7315, 2.7315, 3.734727], [2.729962, -0.000372, 1.867364], [0.001538, 2.731128, 1.867364], [2.733038, 0.000372, 5.602091], [-0.001538, 2.731872, 5.602091]]}}], "superlattice": {"thicknesses_A": {"K₀.₅Na₀.₅Ta₀.₅Sb₀.₅O₃": 21.8, "LaAlO₃": 24.3}, "atoms_held": [1, 3, 6, 8, 11, 14, 17, 20, 23, 26, 29, 31, 34, 36, 39, 42, 45, 48, 51, 53, 56, 59, 63, 66, 70, 73, 76, 79, 82, 85, 89, 92, 95, 98, 102, 105, 108, 111, 115, 118], "structure_before_relaxing_A": {"symbols": ["O", "O", "O", "O", "O", "O", "O", "O", "O", "O", "O", "O", "O", "O", "O", "O", "O", "O", "O", "O", "O", "O", "O", "O", "O", "O", "O", "O", "O", "O", "O", "O", "O", "Ta", "Ta", "Ta", "Sb", "Sb", "Sb", "Sb", "Sb", "Ta", "Ta", "Ta", "K", "K", "K", "Na", "Na", "Na", "K", "K", "Na", "Na", "Na", "O", "O", "O", "O", "O", "O", "O", "O", "O", "O", "O", "O", "O", "O", "O", "O", "O", "O", "O", "O", "O", "O", "O", "O", "O", "O", "O", "O", "O", "O", "O", "O", "O", "O", "O", "O", "O", "O", "O", "Al", "Al", "Al", "Al", "Al", "Al", "Al", "Al", "Al", "Al", "Al", "Al", "Al", "La", "La", "La", "La", "La", "La", "La", "La", "La", "La", "La", "La", "La"], "cell": [[5.463, 0.0, 0.0], [0.0, 5.463, 0.0], [-0.001578, -0.001422, 46.118673]], "positions": [[1.189443, 1.547848, 45.937967], [1.190447, 1.548752, 7.762184], [1.189873, 1.548235, 15.705074], [3.949724, 1.220993, 7.940586], [3.94915, 1.220476, 15.883476], [1.512702, 4.241489, 0.002304], [1.512128, 4.240972, 7.945194], [1.511554, 4.240455, 15.888084], [4.271405, 3.913213, 8.123596], [4.270831, 3.912696, 16.066486], [0.090569, 0.153979, 1.985183], [0.089995, 0.153462, 9.928073], [0.089421, 0.152945, 17.870963], [2.57706, 2.640895, 1.986217], [2.576486, 2.640378, 9.929107], [2.575912, 2.639861, 17.871997], [1.18197, 1.540209, 4.152201], [1.181396, 1.539692, 12.095091], [1.180822, 1.539175, 20.037981], [3.952799, 1.218618, 3.968788], [3.952225, 1.218101, 11.911678], [3.951651, 1.217584, 19.854568], [1.509626, 4.243865, 3.974102], [1.509052, 4.243348, 11.916992], [1.508478, 4.242831, 19.859882], [4.280456, 3.922273, 3.79069], [4.279882, 3.921756, 11.73358], [4.279308, 3.921239, 19.67647], [5.371856, 5.308504, 5.957708], [5.371282, 5.307987, 13.900598], [2.885365, 2.821588, 5.956674], [2.884791, 2.821071, 13.899564], [2.884217, 2.820554, 21.842454], [0.0, 0.0, -0.0], [5.462426, 5.462483, 7.94289], [5.461852, 5.461966, 15.88578], [2.730926, 2.730983, 7.94289], [2.730352, 2.730466, 15.88578], [5.462713, 5.462741, 3.971445], [5.462139, 5.462224, 11.914335], [5.461565, 5.461707, 19.857225], [2.731213, 2.731241, 3.971445], [2.730639, 2.730724, 11.914335], [2.730065, 2.730207, 19.857225], [2.764076, 5.430165, 1.985792], [2.763502, 5.429648, 9.928682], [2.762928, 5.429131, 17.871572], [0.036981, 2.694435, 1.98579], [0.036407, 2.693918, 9.92868], [0.035833, 2.693401, 17.87157], [2.69835, 0.032317, 5.957098], [2.697776, 0.0318, 13.899988], [5.425444, 2.768047, 5.9571], [5.42487, 2.76753, 13.89999], [5.424296, 2.767013, 21.84288], [1.363724, 1.364887, 23.549264], [1.363724, 1.364887, 31.018718], [1.363724, 1.364887, 38.488172], [4.095224, 1.363769, 23.871358], [4.095224, 1.363769, 31.340812], [4.095224, 1.363769, 38.810266], [4.096802, 1.365191, 0.161047], [1.364619, 4.096387, 23.549264], [1.364619, 4.096387, 31.018718], [1.364619, 4.096387, 38.488172], [4.09612, 4.095269, 23.871358], [4.09612, 4.095269, 31.340812], [4.09612, 4.095269, 38.810266], [4.097698, 4.096691, 0.161047], [0.230997, 5.461681, 25.577675], [0.230997, 5.461681, 33.047129], [0.230997, 5.461681, 40.516583], [2.497346, 2.730181, 25.577675], [2.497346, 2.730181, 33.047129], [2.497346, 2.730181, 40.516583], [1.363724, 1.364887, 27.606085], [1.363724, 1.364887, 35.075539], [1.363724, 1.364887, 42.544993], [4.095224, 1.363769, 27.283991], [4.095224, 1.363769, 34.753445], [4.095224, 1.363769, 42.222899], [1.364619, 4.096387, 27.606085], [1.364619, 4.096387, 35.075539], [1.364619, 4.096387, 42.544993], [4.09612, 4.095269, 27.283991], [4.09612, 4.095269, 34.753445], [4.09612, 4.095269, 42.222899], [5.228846, 5.461475, 21.842948], [5.228846, 5.461475, 29.312402], [5.228846, 5.461475, 36.781856], [5.228846, 5.461475, 44.25131], [2.962496, 2.729975, 29.312402], [2.962496, 2.729975, 36.781856], [2.962496, 2.729975, 44.25131], [5.461422, 5.461578, 23.710311], [5.461422, 5.461578, 31.179765], [5.461422, 5.461578, 38.649219], [2.729922, 2.730078, 23.710311], [2.729922, 2.730078, 31.179765], [2.729922, 2.730078, 38.649219], [2.7315, 2.7315, -0.0], [5.461422, 5.461578, 27.445038], [5.461422, 5.461578, 34.914492], [5.461422, 5.461578, 42.383946], [2.729922, 2.730078, 27.445038], [2.729922, 2.730078, 34.914492], [2.729922, 2.730078, 42.383946], [2.728384, 5.461206, 25.577675], [2.728384, 5.461206, 33.047129], [2.728384, 5.461206, 40.516583], [-4e-05, 2.729706, 25.577675], [-4e-05, 2.729706, 33.047129], [-4e-05, 2.729706, 40.516583], [2.73146, 5.46195, 21.842948], [2.73146, 5.46195, 29.312402], [2.73146, -0.00105, 36.781856], [2.73146, -0.00105, 44.25131], [5.459884, 2.73045, 29.312402], [5.459884, 2.73045, 36.781856], [5.459884, 2.73045, 44.25131]]}, "structure_after_relaxing_A": {"symbols": ["O", "O", "O", "O", "O", "O", "O", "O", "O", "O", "O", "O", "O", "O", "O", "O", "O", "O", "O", "O", "O", "O", "O", "O", "O", "O", "O", "O", "O", "O", "O", "O", "O", "Ta", "Ta", "Ta", "Sb", "Sb", "Sb", "Sb", "Sb", "Ta", "Ta", "Ta", "K", "K", "K", "Na", "Na", "Na", "K", "K", "Na", "Na", "Na", "O", "O", "O", "O", "O", "O", "O", "O", "O", "O", "O", "O", "O", "O", "O", "O", "O", "O", "O", "O", "O", "O", "O", "O", "O", "O", "O", "O", "O", "O", "O", "O", "O", "O", "O", "O", "O", "O", "O", "Al", "Al", "Al", "Al", "Al", "Al", "Al", "Al", "Al", "Al", "Al", "Al", "Al", "La", "La", "La", "La", "La", "La", "La", "La", "La", "La", "La", "La", "La"], "cell": [[5.463, 0.0, 0.0], [0.0, 5.463, 0.0], [-0.001578, -0.001422, 46.118673]], "positions": [[1.372727, 1.390155, 45.897608], [1.190447, 1.548752, 7.762184], [1.189345, 1.542604, 15.69112], [3.949724, 1.220993, 7.940586], [3.956118, 1.226827, 15.889354], [1.42109, 4.096546, -0.13194], [1.512128, 4.240972, 7.945194], [1.499953, 4.234202, 15.88038], [4.271405, 3.913213, 8.123596], [4.263485, 3.919893, 16.06899], [0.113618, 0.134168, 2.036581], [0.089995, 0.153462, 9.928073], [0.10799, 0.169529, 17.877557], [2.578117, 2.663055, 1.979591], [2.576486, 2.640378, 9.929107], [2.539993, 2.637002, 17.861405], [1.160991, 1.548696, 4.161918], [1.181396, 1.539692, 12.095091], [1.164678, 1.563025, 20.080454], [3.946157, 1.209405, 3.948874], [3.952225, 1.218101, 11.911678], [3.849177, 1.087387, 19.889202], [1.508337, 4.259301, 3.981406], [1.509052, 4.243348, 11.916992], [1.635569, 4.346572, 19.952151], [4.285044, 3.926091, 3.792629], [4.279882, 3.921756, 11.73358], [4.362224, 3.833424, 19.59245], [5.361045, 5.30219, 5.977795], [5.371282, 5.307987, 13.900598], [2.887297, 2.817413, 5.959691], [2.884791, 2.821071, 13.899564], [2.924218, 2.821622, 21.78737], [-0.011946, -0.013658, 0.145378], [5.462426, 5.462483, 7.94289], [5.46165, 5.460424, 15.870645], [2.730926, 2.730983, 7.94289], [2.726974, 2.728999, 15.881982], [5.454822, 5.461152, 4.029862], [5.462139, 5.462224, 11.914335], [5.471361, 5.445077, 19.848192], [2.717426, 2.732079, 3.912098], [2.730639, 2.730724, 11.914335], [2.759723, 2.720891, 19.864952], [2.753414, 5.433789, 1.960126], [2.763502, 5.429648, 9.928682], [2.767778, 5.415027, 17.842696], [0.012203, 2.692455, 2.056871], [0.036407, 2.693918, 9.92868], [0.054224, 2.670765, 17.799329], [2.696322, 0.035354, 5.957435], [2.697776, 0.0318, 13.899988], [5.409988, 2.76723, 5.968247], [5.42487, 2.76753, 13.89999], [5.453359, 2.752572, 22.05987], [1.397897, 1.33628, 23.554779], [1.363724, 1.364887, 31.018718], [1.358428, 1.371124, 38.478286], [4.081528, 1.343261, 23.793846], [4.095224, 1.363769, 31.340812], [4.089896, 1.358017, 38.794849], [4.064387, 1.353866, -0.015851], [1.393967, 4.115467, 23.663845], [1.364619, 4.096387, 31.018718], [1.371475, 4.101716, 38.509348], [4.063982, 4.132264, 23.886967], [4.09612, 4.095269, 31.340812], [4.102168, 4.089322, 38.816636], [4.142106, 4.014894, 0.116723], [0.195442, 5.522309, 25.584135], [0.230997, 5.461681, 33.047129], [0.221443, 5.499205, 40.498689], [2.535482, 2.668697, 25.586251], [2.497346, 2.730181, 33.047129], [2.509806, 2.688209, 40.511794], [1.368775, 1.364157, 27.625484], [1.363724, 1.364887, 35.075539], [1.380502, 1.338843, 42.551813], [4.101155, 1.364866, 27.330468], [4.095224, 1.363769, 34.753445], [4.116309, 1.374594, 42.264756], [1.375066, 4.101881, 27.571017], [1.364619, 4.096387, 35.075539], [1.344, 4.077696, 42.479938], [4.108406, 4.087846, 27.280222], [4.09612, 4.095269, 34.753445], [4.082327, 4.113543, 42.188577], [5.285118, 5.301785, 21.78713], [5.237151, 5.440987, 29.316764], [5.228846, 5.461475, 36.781856], [5.275862, 5.387654, 44.210481], [2.956701, 2.750226, 29.317251], [2.962496, 2.729975, 36.781856], [2.933457, 2.804683, 44.238509], [5.477325, 5.45452, 23.71996], [5.461422, 5.461578, 31.179765], [5.460416, 5.466462, 38.638242], [2.724788, 2.735844, 23.725339], [2.729922, 2.730078, 31.179765], [2.73245, 2.724926, 38.64344], [2.737337, 2.717219, 0.092478], [5.457974, 5.467368, 27.44751], [5.461422, 5.461578, 34.914492], [5.468943, 5.453958, 42.340199], [2.740553, 2.724333, 27.448453], [2.729922, 2.730078, 34.914492], [2.724718, 2.73134, 42.379597], [2.72131, 5.466911, 25.619238], [2.728384, 5.461206, 33.047129], [2.729107, 5.465576, 40.497865], [0.001821, 2.723618, 25.520686], [-4e-05, 2.729706, 33.047129], [0.004351, 2.727625, 40.502069], [2.735523, 5.466212, 22.065227], [2.73327, 5.458785, 29.314018], [2.73146, -0.00105, 36.781856], [2.731451, -0.018751, 44.219467], [5.461728, 2.734519, 29.292102], [5.459884, 2.73045, 36.781856], [5.440637, 2.726483, 44.238403]]}}, "run_times": ["r²SCAN relaxation of a strained layer in the DFT code, 4 runs (20 atoms): 23 to 59 s each on 16 vCPUs (AMD EPYC, Intel Xeon).", "r²SCAN bands and permittivity of a strained layer in the DFT code, 2 runs (20 atoms): 117 to 137 s each on 16 vCPUs (Intel Xeon).", "r²SCAN, HSE06, dielectric-dependent hybrid and spin–orbit levels of a strained layer in the DFT code, 2 runs (20 atoms): 139 to 223 s each on 16 vCPUs (Intel Xeon).", "r²SCAN relaxation of the superlattice (120 atoms): 214 s on 16 vCPUs (Intel Xeon)."]}